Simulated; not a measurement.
{"formula": "ScMgNiPt", "space_group": "F-43m", "property": "Bader charges", "method": {"name": "r²SCAN, with Bader's analysis of the density", "program": "our DFT code", "known_error": "In our tests on over 100 crystals, our DFT code's and VASP's mean charges of an element differed by 0.01 e in the median, and by about 0.3 e at most, in perchlorates, where our DFT code's match a calculation with all the electrons."}, "notes": ["A Bader charge is not an oxidation state: in a salt it's usually smaller, and in an alloy it also counts how the atoms share the space.", "Our own script averages the atoms' charges, and gives any maximum of the density on a bond between two like atoms of a non-metal or metalloid to those atoms.", "Electrons between the atoms, as in an electride, count as an atom's unless the density has a maximum there.", "The values leave out spin–orbit coupling."], "values": {"mean_charges_e": {"Sc": 1.61, "Mg": 1.59, "Ni": -0.93, "Pt": -2.27}, "mean_basin_volumes_Å3": {"Sc": 10.1, "Mg": 5.4, "Ni": 18.6, "Pt": 28.8}}, "structure": {"cell": {"a": 6.31}, "sites": [["Sc", "4a", 0, 0, 0], ["Mg", "4b", 0.5, 0.5, 0.5], ["Ni", "4c", 0.25, 0.25, 0.25], ["Pt", "4d", 0.75, 0.75, 0.75]], "relaxed_in": "r²SCAN", "starting_structure": "a calculated one from the Alexandria database"}, "ground_state": {"method": "r²SCAN", "program": "our DFT code", "energy_above_hull_meV_per_atom": 47, "magnetic_order": "none"}, "run_times": {"this_property": ["Our DFT code, r²SCAN single point with Bader charges (4 atoms, 15×15×15 k-mesh): 13 s on 4 vCPUs (AMD EPYC)."]}}